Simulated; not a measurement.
{"material": "amorphous SiO₂/largely crystalline HfO₂ with an oxide layer of 50% Ba and 50% Sr", "family": "dipole layers between amorphous silica and largely crystalline hafnia", "design": {"dopant": "Ba", "codopant": "Sr", "share": 50}, "added_cations_1e14_per_cm2": {"Ba": 3.63, "Sr": 3.63}, "method": "Learned potentials made this structure. NEP89 quenched the two films, and PET-MAD relaxed them, and then, with every mass set to 25 u, melted the middle of the stack at 5000 K, held it at 3200 K for 4.5 ps, cooled it to 1400 K in 9 ps and then to 100 K, and relaxed it. r²SCAN at 500 eV (PAW, Γ point, dipole correction) then relaxed it for up to 12 steps, towards 0.12 eV/Å. Atoms tagged 0 stayed where the potentials put them, and those tagged 2 moved as one body. The undoped stacks' and crystalline oxides' values were calculated beforehand in the DFT code, with the same PAW files. A threshold shift is the vacuum step of a blank, which is the same stack with a layer of HfO₂, less this stack's.", "check_against_measurements": "This method missed its check: for six elements, differences between mean shifts were 0.32 V off, where 0.25 was allowed and predicting no change gives 0.44. That supports a large change's direction, and not its size. The other quantities are unchecked. No measured shift was compared for Ba. Measured with Sr alone, in other stacks: the most negative of five caps of unknown dose (Kirsch et al., Applied Physics Letters, 2008), whose shifts were 0.25 to 0.6 V in size (Sivasubramani et al., VLSI Symposium 2007).", "limits": "There is no silicon channel, gate metal or fixed charge, and the layer was put at the interface by hand. The potentials have no explicit long-range electrostatics. PET-MAD's energies favour large dipoles more than r²SCAN's do, so it probably exaggerates differences between layers. The slab's free faces can set its gap. The melt's height is fixed by an assumed volume for each oxide, which the added thickness mostly repeats.", "note": "This is one small glass. Its step scatters from glass to glass by 0.6 to 1.2 V, depending on the layer, so only the mean of many is a prediction. A state's shares are as the DFT code divides it among the atoms, and another division would give other shares.", "zero_of_the_shifts": "The blank only adds HfO₂ to HfO₂, which should shift nothing, yet its vacuum step lies 0.26 ± 0.05 V from that of the stack with no layer, for an unknown cause. So the zero of these shifts is unsure by about that much, and those from the blank were mostly more negative than the measured ones.", "threshold_shift_of_all_cells_V": {"mean": -1.174, "standard_error": 0.09, "cells": 127, "mean_from_the_stack_with_no_layer": -0.912}, "r2SCAN": {"vacuum_step_hafnia_less_silica_eV": -1.279, "slab_gap_eV": 4.127, "highest_filled_state_shares": {"Si": 0.0, "O": 0.94, "Hf": 0.05, "Sr": 0.0, "Ba": 0.0}, "lowest_empty_state_shares": {"Si": 0.0, "O": 0.41, "Hf": 0.58, "Sr": 0.0, "Ba": 0.0}, "threshold_shift_V": -0.337, "largest_force_left_eV_per_angstrom": 0.07, "dopants": {"Ba": {"effective_coordination_number": 6.1, "oxygen_bond_angstrom": 2.726, "share_of_its_oxygens_on_Si": 0.52, "share_of_its_oxygens_on_Hf": 0.57}, "Sr": {"effective_coordination_number": 5.16, "oxygen_bond_angstrom": 2.524, "share_of_its_oxygens_on_Si": 0.43, "share_of_its_oxygens_on_Hf": 0.71}}, "Si_O_Si_bridges": 42, "oxygens_on_one_Si": 12, "O_O_bonds": 0}, "structure_from_the_learned_potentials": {"cell_angstrom": [10.5, 10.5, 29.0], "elements": "Si O Si O O O O O O Si O O O O Si Si O Si O Si O O O O Si O Si Si O O Si O O Si Si Si O O O Si O Si O O O Si Si Si Si O O O O O O O O O O O Si Si O O Si O O Si O O O O Hf O O O O O O O O O O O Hf Hf Hf O Hf O O O O O Hf Hf O O Hf O Hf O O O Hf O O O O Hf Hf O O Hf O O O O Hf Hf O O Hf Hf O O Hf O O Hf O O O Hf Hf O O O Hf O Hf O Hf O O O O O Sr Ba Sr O O Ba O Ba Sr O Sr Ba", "tags": "1110101011001010111000011000011000001001101011011110011011100010000111001111212221121112122211122121222212112221222121112112111221111221122122221111111111111111", "positions_angstrom": [[2.055, 2.015, 13.701], [0.575, 1.653, 12.918], [0.31, 8.281, 13.027], [9.895, 1.526, 6.02], [4.325, 6.226, 13.941], [2.95, 8.216, 5.297], [9.487, 7.584, 13.637], [3.954, 6.67, 8.722], [0.108, 1.074, 10.351], [6.804, 3.478, 14.386], [7.539, 0.433, 5.251], [5.524, 9.154, 5.222], [7.438, 7.962, 11.199], [8.316, 4.594, 7.663], [6.548, 9.266, 10.787], [4.426, 3.384, 8.545], [3.486, 4.697, 11.847], [7.248, 4.443, 8.878], [1.878, 2.87, 10.283], [0.412, 2.685, 6.562], [1.203, 8.597, 7.209], [1.874, 0.763, 8.187], [1.94, 2.366, 6.146], [7.244, 5.931, 9.581], [7.247, 6.36, 11.126], [10.326, 4.081, 5.998], [7.068, 9.426, 5.693], [8.041, 10.284, 8.292], [0.317, 2.795, 8.191], [2.13, 10.376, 11.625], [0.674, 0.395, 11.789], [9.375, 7.399, 7.243], [2.1, 6.208, 6.792], [9.219, 7.242, 5.625], [4.06, 9.236, 5.952], [2.875, 1.327, 6.997], [6.904, 4.771, 15.446], [3.12, 4.274, 8.217], [8.546, 5.795, 5.3], [4.778, 5.194, 12.755], [2.656, 8.481, 9.803], [1.636, 7.568, 6.019], [5.239, 8.75, 9.948], [5.764, 4.244, 8.192], [7.662, 3.36, 9.943], [3.232, 3.199, 11.185], [8.265, 1.59, 6.128], [4.061, 8.258, 8.976], [1.374, 7.547, 10.2], [4.429, 2.955, 10.125], [7.524, 10.155, 9.808], [0.289, 7.352, 5.092], [3.415, 0.221, 5.953], [8.409, 5.67, 12.021], [1.067, 7.442, 11.787], [9.588, 9.929, 7.956], [5.801, 5.993, 11.803], [3.151, 2.289, 12.506], [6.112, 9.967, 12.147], [7.849, 1.303, 7.707], [10.303, 8.498, 8.006], [2.657, 5.803, 8.266], [1.575, 6.085, 9.47], [7.112, 9.356, 7.325], [8.732, 4.411, 6.119], [4.313, 8.902, 7.503], [8.168, 8.371, 5.091], [1.101, 1.812, 9.246], [10.197, 9.728, 12.426], [0.023, 8.158, 9.558], [4.19, 2.051, 7.643], [7.878, 3.098, 5.626], [4.764, 9.525, 17.806], [7.931, 3.066, 19.691], [0.824, 5.809, 20.342], [9.013, 8.527, 18.429], [0.79, 4.232, 23.908], [4.31, 1.015, 20.326], [4.292, 4.232, 23.908], [0.791, 9.481, 23.909], [9.543, 1.822, 21.899], [3.073, 0.311, 18.009], [5.933, 0.815, 18.176], [7.792, 9.48, 23.908], [5.39, 6.55, 15.75], [8.437, 5.891, 14.111], [4.143, 4.842, 18.278], [4.293, 9.48, 23.908], [2.45, 7.171, 19.828], [6.042, 9.798, 22.089], [6.04, 1.825, 21.899], [9.543, 9.797, 22.088], [0.897, 8.283, 19.575], [3.96, 8.256, 19.177], [0.858, 4.451, 18.751], [2.541, 8.33, 23.479], [4.288, 7.04, 23.846], [4.162, 4.934, 16.316], [9.543, 3.081, 23.481], [4.342, 8.187, 16.289], [4.292, 5.665, 22.378], [7.794, 4.231, 23.909], [7.794, 7.039, 23.849], [4.293, 1.791, 23.855], [9.653, 7.146, 19.684], [2.542, 4.55, 22.09], [2.325, 5.923, 18.209], [2.704, 3.29, 18.427], [9.543, 4.545, 22.086], [6.042, 3.08, 23.482], [9.543, 8.33, 23.48], [9.328, 0.749, 17.874], [0.792, 7.039, 23.852], [4.293, 0.418, 22.383], [2.536, 7.076, 21.895], [4.276, 5.838, 20.206], [0.793, 1.79, 23.854], [0.78, 3.049, 20.137], [5.933, 7.112, 19.762], [7.738, 10.039, 18.212], [2.544, 1.828, 21.9], [2.663, 0.84, 14.6], [9.582, 1.942, 19.583], [2.542, 3.082, 23.483], [0.832, 0.552, 20.043], [6.676, 2.06, 15.087], [2.502, 1.626, 19.685], [6.043, 4.548, 22.09], [6.043, 7.073, 21.897], [6.198, 1.945, 19.787], [7.742, 6.259, 20.118], [7.843, 0.56, 20.168], [5.465, 3.46, 18.696], [7.793, 0.415, 22.381], [0.792, 5.667, 22.379], [6.648, 9.527, 16.636], [10.058, 3.218, 17.865], [7.792, 1.789, 23.85], [0.794, 0.418, 22.382], [9.842, 5.24, 15.27], [7.794, 5.664, 22.379], [9.545, 7.073, 21.897], [6.042, 8.33, 23.478], [2.543, 9.802, 22.091], [9.896, 5.834, 18.272], [6.989, 7.204, 14.738], [5.519, 3.883, 13.417], [1.417, 8.366, 14.175], [9.33, 3.436, 11.393], [7.631, 9.652, 14.157], [0.749, 9.773, 17.785], [1.697, 3.302, 14.609], [8.256, 3.641, 13.645], [4.271, 2.154, 16.161], [6.302, 8.922, 19.214], [1.823, 5.963, 15.18], [9.923, 2.876, 15.423], [5.793, 6.233, 17.915], [7.834, 4.646, 17.879], [3.674, 9.322, 13.16]]}, "structure_after_r2SCAN": {"cell_angstrom": [10.5, 10.5, 29.0], "elements": "Si O Si O O O O O O Si O O O O Si Si O Si O Si O O O O Si O Si Si O O Si O O Si Si Si O O O Si O Si O O O Si Si Si Si O O O O O O O O O O O Si Si O O Si O O Si O O O O Hf O O O O O O O O O O O Hf Hf Hf O Hf O O O O O Hf Hf O O Hf O Hf O O O Hf O O O O Hf Hf O O Hf O O O O Hf Hf O O Hf Hf O O Hf O O Hf O O O Hf Hf O O O Hf O Hf O Hf O O O O O Sr Ba Sr O O Ba O Ba Sr O Sr Ba", "tags": "1110101011001010111000011000011000001001101011011110011011100010000111001111212221121112122211122121222212112221222121112112111221111221122122221111111111111111", "positions_angstrom": [[2.104, 1.907, 13.615], [0.622, 1.648, 12.818], [0.403, 8.316, 13.011], [9.895, 1.526, 6.02], [4.368, 6.275, 13.606], [2.95, 8.216, 5.297], [9.601, 7.559, 13.518], [3.954, 6.67, 8.722], [0.076, 1.061, 10.287], [6.96, 3.444, 13.965], [7.539, 0.433, 5.251], [5.524, 9.154, 5.222], [7.379, 8.035, 11.19], [8.316, 4.594, 7.663], [6.496, 9.328, 10.735], [4.426, 3.384, 8.545], [3.474, 4.645, 11.711], [7.222, 4.546, 8.847], [1.89, 2.818, 10.271], [0.412, 2.685, 6.562], [1.203, 8.597, 7.209], [1.874, 0.763, 8.187], [1.94, 2.366, 6.146], [7.245, 6.109, 9.365], [7.284, 6.437, 10.935], [10.326, 4.081, 5.998], [7.068, 9.426, 5.693], [8.041, 10.284, 8.292], [0.317, 2.795, 8.191], [2.157, 10.4, 11.501], [0.703, 0.398, 11.697], [9.375, 7.399, 7.243], [2.1, 6.208, 6.792], [9.219, 7.242, 5.625], [4.06, 9.236, 5.952], [2.875, 1.327, 6.997], [7.12, 4.705, 15.051], [3.12, 4.274, 8.217], [8.546, 5.795, 5.3], [4.828, 5.172, 12.503], [2.644, 8.494, 9.75], [1.636, 7.568, 6.019], [5.211, 8.761, 9.921], [5.764, 4.244, 8.192], [7.618, 3.539, 9.98], [3.27, 3.113, 11.145], [8.265, 1.59, 6.128], [4.051, 8.256, 8.953], [1.392, 7.556, 10.186], [4.46, 2.872, 10.09], [7.518, 10.187, 9.795], [0.289, 7.352, 5.092], [3.415, 0.221, 5.953], [8.554, 5.796, 11.701], [1.22, 7.49, 11.8], [9.588, 9.929, 7.956], [5.853, 5.91, 11.516], [3.249, 2.204, 12.47], [6.032, 10.079, 12.048], [7.849, 1.303, 7.707], [10.303, 8.498, 8.006], [2.657, 5.803, 8.266], [1.572, 6.082, 9.472], [7.112, 9.356, 7.325], [8.732, 4.411, 6.119], [4.313, 8.902, 7.503], [8.168, 8.371, 5.091], [1.106, 1.79, 9.225], [10.262, 9.725, 12.361], [0.024, 8.149, 9.564], [4.19, 2.051, 7.643], [7.878, 3.098, 5.626], [5.124, 9.52, 17.366], [8.328, 2.972, 19.14], [1.202, 5.79, 19.763], [9.338, 8.408, 17.741], [1.175, 4.176, 23.32], [4.699, 0.901, 19.734], [4.677, 4.177, 23.32], [1.176, 9.426, 23.32], [9.928, 1.767, 21.311], [3.416, 0.268, 17.478], [6.319, 0.782, 17.59], [8.177, 9.424, 23.32], [5.554, 6.557, 15.352], [8.569, 5.813, 13.777], [4.515, 4.755, 17.8], [4.678, 9.425, 23.32], [2.806, 7.152, 19.231], [6.427, 9.742, 21.5], [6.425, 1.769, 21.311], [9.928, 9.742, 21.5], [1.301, 8.232, 18.721], [4.384, 8.23, 18.754], [1.241, 4.36, 18.234], [2.926, 8.275, 22.891], [4.673, 6.985, 23.258], [4.44, 4.849, 15.844], [9.928, 3.025, 22.893], [4.518, 8.218, 15.86], [4.677, 5.61, 21.79], [8.179, 4.176, 23.321], [8.179, 6.983, 23.261], [4.678, 1.735, 23.267], [10.056, 7.121, 19.039], [2.926, 4.494, 21.502], [2.705, 5.848, 17.67], [3.093, 3.211, 17.946], [9.928, 4.489, 21.498], [6.427, 3.025, 22.894], [9.928, 8.274, 22.892], [9.722, 0.66, 17.185], [1.177, 6.983, 23.264], [4.678, 0.363, 21.795], [2.921, 7.021, 21.307], [4.653, 5.786, 19.65], [1.178, 1.734, 23.266], [1.138, 2.976, 19.609], [6.307, 7.096, 19.22], [8.133, 9.958, 17.631], [2.929, 1.772, 21.312], [2.598, 0.667, 14.496], [9.979, 1.831, 18.992], [2.927, 3.027, 22.895], [1.185, 0.478, 19.528], [6.917, 2.004, 14.634], [2.858, 1.506, 19.13], [6.428, 4.492, 21.502], [6.428, 7.018, 21.308], [6.598, 1.876, 19.211], [8.133, 6.216, 19.515], [8.259, 0.476, 19.554], [5.877, 3.404, 18.154], [8.178, 0.36, 21.793], [1.176, 5.612, 21.791], [6.916, 9.403, 16.145], [10.402, 3.154, 17.374], [8.177, 1.733, 23.262], [1.178, 0.362, 21.794], [9.992, 5.081, 14.854], [8.179, 5.609, 21.791], [9.93, 7.018, 21.309], [6.427, 8.275, 22.89], [2.928, 9.746, 21.503], [10.316, 5.773, 17.682], [7.078, 7.137, 14.265], [5.576, 3.859, 13.15], [1.419, 8.474, 14.237], [9.546, 3.592, 11.042], [7.793, 9.631, 13.791], [1.239, 9.679, 16.703], [1.828, 3.192, 14.531], [8.359, 3.647, 13.16], [4.525, 2.112, 15.695], [6.713, 8.901, 18.705], [1.938, 5.802, 14.919], [9.934, 2.688, 15.045], [6.103, 6.21, 17.388], [8.187, 4.633, 17.411], [3.734, 9.212, 13.001]]}, "run_times": ["melt and quench of 2 cells with the learned potential PET-MAD, 64 runs (160 atoms): 2,020 to 5,320 s each on 4 vCPUs (AMD EPYC, Intel Xeon).", "r²SCAN relaxation, 127 runs (160 atoms): 115 to 1,219 s each on 16 vCPUs (AMD EPYC, Intel Xeon).", "HSE06 single point, 4 runs (160 atoms): 393 to 486 s each on 16 vCPUs (AMD EPYC)."]}